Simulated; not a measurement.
{"formula": "CaGa3Al", "space_group": "I4mm", "property": "core-level shift in X-ray photoemission", "of": {"line": "Ca 2p", "reference": "calcium, in space group 225"}, "method": {"name": "r²SCAN without spin–orbit coupling, with a core electron lifted to the Fermi level on one atom in a supercell of 40 atoms, and the valence electrons relaxed (ΔSCF). Our own script subtracts the reference crystal's result", "program": "VASP 6.6.1", "known_error": "In our tests on 43 lines of metals it missed the measured shifts by 0.3 eV on average, and Pd's and Pt's in intermetallics were about 0.6 too high."}, "notes": ["A positive shift is a higher binding energy than the reference's. The initial-state part is from the level's depth in the ground state, and the screening part is positive where the hole is screened less well than in the reference. Satellites, vibrations and surfaces are left out.", "The level's depth is from the crystal's own cell, and the screening part from two runs of the supercell with the same settings, with the hole and without. There the hole's atom is a species of its own, and the others may have softer PAW files.", "The reference was calculated at its measured structure."], "values": {"binding_energy_from_the_fermi_level_eV": 346.19, "binding_energy_shift_eV": -0.01, "initial_state_part_eV": -0.23, "screening_part_eV": 0.22, "counted_from": "the Fermi level", "reference_counted_from": "the Fermi level"}, "structure": {"cell": {"a": 4.35, "c": 10.681}, "sites": [["Ca", "2a", 0, 0, 0], ["Ga", "2a", 0, 0, 0.3924], ["Ga", "4b", 0, 0.5, 0.2572], ["Al", "2a", 0, 0, 0.6245]], "relaxed_in": "r²SCAN", "starting_structure": "a calculated one from the Alexandria database"}, "ground_state": {"method": "r²SCAN", "program": "our DFT code", "energy_above_hull_meV_per_atom": 41, "magnetic_order": "none"}, "run_times": {"this_property": ["VASP, r²SCAN ground state with its core levels, 2 runs: 11 s (1 atom, 17×17×17 k-mesh) and 90 s (5 atoms, 864 k-points) on 16 vCPUs.", "VASP, r²SCAN ΔSCF core-level binding energy from a ground state and a core-hole run, 2 runs: 8.6 min (40 atoms, 32 k-points) and 15 min (27 atoms, 3×3×3 k-mesh) on 16 vCPUs (AMD EPYC).", "Together these used 6.8 vCPU-hours.", "Its runs, timed or not, include those on its reference."]}}